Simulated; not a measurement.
{"formula": "KMnBr2F", "space_group": "P4/mmm", "property": "altermagnetism and spin splitting", "method": {"name": "r²SCAN+U+rVV10 (U = 1.7 eV on Mn)", "program": "dft", "known_error": "Its classing of a given order agreed with a second analysis for all 137 antiferromagnets in our tests, so it is as sure as the calculated order and structure."}, "notes": ["The remaining notes are on the crystal's structure and ground state.", "In our tests on five chlorides and bromides, the gap in r²SCAN with a U was up to 1.5 eV too narrow. We have tested no fluoride, whose gap may be several eV too narrow.", "r²SCAN+U+rVV10 can choose the wrong magnetic order, or give one to a crystal that really has none."], "values": {"is_altermagnet": false, "largest_spin_moment_within_a_sphere_μB": 4.08}, "structure": {"cell": {"a": 5.455, "c": 4.046}, "sites": [["K", "1a", 0, 0, 0], ["Mn", "1d", 0.5, 0.5, 0.5], ["Br", "2e", 0, 0.5, 0.5], ["F", "1c", 0.5, 0.5, 0]], "relaxed_in": "r²SCAN+U+rVV10 (U = 1.7 eV on Mn)", "starting_structure": "a calculated one from the Alexandria database"}, "ground_state": {"method": "r²SCAN+U+rVV10", "program": "dft", "energy_above_hull_meV_per_atom": 27, "magnetic_order": "antiferromagnetic"}, "notes_on_the_results": {"notes": ["In the calculated order, spins are opposed in all of the Mn–Mn pairs at 4.05 Å and in all at 5.46 Å. The real crystal's pattern can be another.", "It isn't an altermagnet, since a translation takes one spin's atoms to the other's, which makes the two spins' bands the same at every k-point. None of the orders that were searched is one."]}}